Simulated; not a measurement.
{"formula": "Sc4NbCo5", "space_group": "P4/mmm", "property": "altermagnetism and spin splitting", "method": {"name": "r²SCAN", "program": "dft", "known_error": "Its classing of a given order agreed with a second analysis for all 137 antiferromagnets in our tests, so it is as sure as the calculated order and structure."}, "notes": ["The remaining notes are on the crystal's structure and ground state.", "r²SCAN puts the magnetic metals Cr, Fe and Co too low in energy beside many of their compounds, so one that has been made can seem unstable, most of all where that element is among its competing phases.", "r²SCAN can give a metal moments that are too large, or that the real one lacks, and can choose the wrong order."], "caution": "The crystal's structure or ground state is in some doubt; see the notes after the results.", "structure": {"cell": {"a": 3.125, "c": 15.791}, "sites": [["Sc", "2g", 0, 0, 0.202], ["Sc", "2g", 0, 0, 0.4003], ["Nb", "1a", 0, 0, 0], ["Co", "1d", 0.5, 0.5, 0.5], ["Co", "2h", 0.5, 0.5, 0.0888], ["Co", "2h", 0.5, 0.5, 0.2982]], "relaxed_in": "r²SCAN", "starting_structure": "a calculated one from the Alexandria database"}, "values": {"is_altermagnet": false, "largest_spin_moment_within_a_sphere_μB": 1.46}, "ground_state": {"method": "r²SCAN", "program": "dft", "energy_above_hull_meV_per_atom": 17, "magnetic_order": "antiferromagnetic", "kind_of_order_is_decided_in_this_method": false}, "notes_on_the_results": {"notes": ["In the calculated order, spins are opposed in all of the Co2–Co2 pairs at 2.81 Å and in none of the Co1–Co1 pairs at 3.13 Å. An element's sites are numbered as they come in the structure. The real crystal's pattern can be another.", "It isn't an altermagnet, since a translation takes one spin's atoms to the other's, which makes the two spins' bands the same at every k-point. None of the orders that were searched is one.", "The remaining notes are on the crystal's structure and ground state.", "The magnetic order is undecided, since the lowest states are too close to rank with confidence."]}}